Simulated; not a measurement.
{"formula": "Sr2PtZrO6", "space_group": "Fm-3m", "property": "band gap", "method": {"name": "HSE06, without phonons or spin–orbit coupling, but for the values that name the coupling", "program": "dft", "known_error": "We have no test on such crystals, and in our tests on nine compounds of Pd, Pt or Ir without moments, none an oxide, fluoride or chloride, HSE06 missed the measured gap by 0.3 eV on average, either way."}, "notes": ["If this gap lies between the filled and the empty d levels of Pt, excitations within that shell can absorb light far below it.", "The change that spin–orbit coupling makes to the gap is from HSE06 made self-consistent with it."], "values": {"band_gap_eV": 3.58, "gap_type": "direct", "valence_top_at": "X", "conduction_bottom_at": "X", "least_direct_gap_eV": 3.58, "band_gap_with_spin_orbit_eV": 3.46, "gap_type_with_spin_orbit": "indirect, but nearly direct", "least_direct_gap_with_spin_orbit_eV": 3.49}, "structure": {"cell": {"a": 8.078}, "sites": [["Sr", "8c", 0.25, 0.25, 0.25], ["Pt", "4a", 0, 0, 0], ["Zr", "4b", 0.5, 0.5, 0.5], ["O", "24e", 0.246, 0, 0]], "relaxed_in": "r²SCAN", "starting_structure": "a calculated one from the Alexandria database"}, "ground_state": {"method": "r²SCAN", "program": "dft", "energy_above_hull_meV_per_atom": 0, "band_gap_eV": 2.25, "band_gap_with_spin_orbit_eV": 2.12, "magnetic_order": "none"}, "notes_on_the_results": {"notes": ["The conduction bands are as low at Γ, to within 0.01 eV."]}, "run_times": {"this_property": ["HSE06 single point (10 atoms, 4×4×4 k-mesh): 8 s on 16 vCPUs (AMD EPYC).", "HSE06 single point with band energies (10 atoms, 3×3×3 k-mesh, bands at 1 k-point): 8 s on 16 vCPUs (AMD EPYC).", "HSE06+SOC single point with band energies (10 atoms, 3×3×3 k-mesh, bands at 1 k-point): 41 s on 16 vCPUs (AMD EPYC).", "Together these used 15 vCPU-minutes."]}}